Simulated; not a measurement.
{"formula": "C3H4BN2Cl3", "space_group": "P-1", "property": "point defect", "of": {"defect": "N vacancy", "site_is_one_of": [["N", "2i", 0.1318, 0.9051, 0.7619], ["N", "2i", 0.2573, 0.5884, 0.7419]]}, "method": {"name": "r²SCAN+rVV10 supercell at one k-point, searched from several starting structures in PBEsol, corrected for its size, and set against HSE06's band edges", "program": "VASP 6.6.1, with our DFT code for the band edges and the permittivity, and pydefect 0.10.1 for the correction", "known_error": "Seven anion vacancies' levels were 0.6 eV from measured ones on average; formation energies were 0.5 eV off for Schottky and Frenkel pairs, nearly all in halides, and a like calculation of neutral oxygen vacancies was 0.8 eV off."}, "notes": ["Charges from +3 to −3 were calculated, in a supercell of 78 atoms whose images lie 10.6 Å apart. There, at one mean-value k-point, away from Γ, VASP relaxed 26 defect structures with PBEsol, and then, with r²SCAN+rVV10, the best at each charge that the defect held. A relaxation stops, often at its first step in the second functional, once it is predicted to gain under 4 meV more in the first or 8 meV in the second, and that gain is counted. One that runs out of steps may have up to 50 meV left. The size correction (after Kumagai and Oba) uses a static permittivity of 3.2 to 4.1 by axis.", "The remaining notes are on the crystal's structure and ground state.", "In a crystal of molecules, the gap in r²SCAN+rVV10 was typically 35 to 45% narrower than by G₀W₀ in our tests."], "caution": "Some of these results are doubtful; see the notes after them.", "values": {"stable_charges": null, "transition_levels": null, "formation_energy_with_fermi_level_at_valence_band_top_eV": null, "formation_energy_with_fermi_level_in_mid_gap_eV": null}, "structure": {"cell": {"a": 5.986, "b": 7.166, "c": 8.467, "alpha": 84.48, "beta": 80.77, "gamma": 71.25}, "sites": [["C", "2i", 0.0252, 0.1388, 0.3188], ["C", "2i", 0.0538, 0.6624, 0.6693], ["C", "2i", 0.3006, 0.74, 0.7969], ["H", "2i", 0.0198, 0.4324, 0.382], ["H", "2i", 0.1263, 0.0414, 0.7898], ["H", "2i", 0.1768, 0.0269, 0.3588], ["H", "2i", 0.4476, 0.7313, 0.8589], ["B", "2i", 0.402, 0.3688, 0.7608], ["N", "2i", 0.1318, 0.9051, 0.7619], ["N", "2i", 0.2573, 0.5884, 0.7419], ["Cl", "2i", 0.2551, 0.251, 0.9363], ["Cl", "2i", 0.2942, 0.6513, 0.2042], ["Cl", "2i", 0.4097, 0.2437, 0.5769]], "relaxed_in": "r²SCAN+rVV10", "starting_structure": "a measured one from the Crystallography Open Database"}, "ground_state": {"method": "r²SCAN+rVV10", "program": "our DFT code", "energy_above_hull_meV_per_atom": 143, "magnetic_order": "none"}, "notes_on_the_results": {"notes": ["The band edges are HSE06's, by our DFT code, 5.7 eV apart. Aligned by the mean electrostatic potential, HSE06's valence-band top lies 0.47 eV below r²SCAN+rVV10's, and its conduction-band bottom 0.45 eV above r²SCAN+rVV10's, whose gap is 4.78 eV with the supercell's settings. Unless it is said below, a deep level stays put while those edges move, so its depth changes by that edge's shift.", "The defect's levels aren't settled, since at a charge of +3 a run didn't finish or didn't settle, and at a charge of −3 the whole cell rearranged. Started from the same rearrangement, the perfect supercell gains nothing that matters in PBEsol, so the rearrangement is the defect's own, and reaches too far for this cell.", "The study goes on without counting those runs of the defect, so none of the numbers below is settled. That leaves no calculated state at a charge of +3, though one there may be stable. It may lie far lower, so any formation energy below may be far too high, and any charge beyond those that were calculated is a guess. As the Fermi level rises through the gap, the defect's charge goes from +1 to 0, then −1, then −2. (+1/0) lies 0.01 eV above the valence-band top and 5.68 eV below the conduction-band bottom. (0/−1) lies 2.73 eV above the valence-band top and 2.96 eV below the conduction-band bottom. (−1/−2) lies 5.00 eV above the valence-band top and 0.69 eV below the conduction-band bottom.", "At a charge of +1, its 2 nearest C (at first 1.33 to 1.38 Å away) move by under 0.05 Å on average, and its nearest B (at first 1.54 Å away) moves about 0.7 Å outwards. At a charge of 0, with one unpaired electron and 79% of the atoms' spin on one C and one N, one H atom nearby moves 2.4 Å, and then has 1 N at 1.02 Å, while 2 other H atoms move 2.0 Å, and one C and one Cl have formed a bond of 1.77 Å. At a charge of −1, one H atom nearby moves 2.4 Å, and then has 1 N at 1.01 Å, while 2 other H atoms move 1.9 Å, and one C and one Cl have formed a bond of 1.85 Å. At a charge of −2, with one unpaired electron and 67% of the atoms' spin on one C and one B, one B atom nearby moves 1.6 Å, into the empty site, and then has 2 C at 1.54 Å and 1 Cl at 1.77 Å.", "Formation energy, not settled: 3.71 eV with the Fermi level in mid-gap (3.82 eV at the valence-band top and 0.17 eV at the conduction-band bottom), with a chemical potential, counted from the element at 0 K, of 0.00 eV for N, in equilibrium with solid BN from the Materials Project, solid NH₄Cl from the Materials Project and solid BNH₃Cl₃ (structure by analogy). By these energies the crystal can't form from Cl₂, H₂ and N₂ at 1000 K and 1 bar (−1.20 eV for Cl, −0.71 eV for H and −1.03 eV for N), so, of the growths that its competing phases allow, the one that needs the least of those gases is taken, whether or not it is the best. These energies put the crystal 141 meV per atom above its competing phases of other formulas, so it is taken as level with them, which narrows the chemical potentials' range or fixes them.", "At a charge of 0 the defect can capture an electron from the conduction-band bottom, which frees 2.96 eV. Its luminescence isn't settled, since its levels aren't, so these numbers are only for information. The atoms then move, by 2.6 amu^½ Å in mass-weighted distance, and give 0.67 eV to phonons, so the emission peaks at 2.29 eV. Of that relaxation, 0.18 eV is the correction for the cell's size, mostly for the ions' polarisation beyond it. The motion and its forces are only those within the cell. By the forces that set off that motion, the phonons' mean energy is 121 meV, and so the Huang–Rhys factor is 5.5. That makes the band 0.67 eV wide at half its height in the cold, and 0.68 eV at 300 K. The two states' parabolas cross 2.0 eV up, which is the classical barrier to capture without light. Any error in HSE06's gap passes into these energies.", "At a charge of +3 and −3 at least one starting structure didn't settle, or rearranged the whole cell, and is left out. It didn't settle on every site, so a lower one may have been missed. (+1/0) lies inside r²SCAN+rVV10's own valence band, and is in the gap only if it really stays put while that edge moves to HSE06's.", "These further numbers aren't settled. Another state at a charge of −3 isn't counted, since the whole cell rearranged. If it is counted, then by r²SCAN+rVV10's own states, at +1, 0, −1, −2 and −3, the uncounted state at a charge of −3 misses being stable by 0.55 eV.", "At a charge of −2 it has in effect become B on N's site beside a vacancy of B. No barrier to that change was calculated, so a plain vacancy may persist, with other levels. Only the nearest neighbours are listed, so longer bonds may be left out."]}, "run_times": {"this_property": ["Our DFT code, r²SCAN single point (26 atoms, 32 k-points): 13 s on 4 vCPUs (AMD EPYC).", "Our DFT code, r²SCAN single point (26 atoms, 140 k-points): 17 s on 16 vCPUs (AMD EPYC).", "Our DFT code, r²SCAN single point with band energies, 4 runs (26 atoms): from 7 s (32 k-points, bands at 31 k-points) to 13 s (32 k-points, bands at 131 k-points) on 16 vCPUs, summing to 38 s.", "Our DFT code, HSE06 single point with band energies (26 atoms, 18 k-points, bands at 2 k-points): 1.8 min on 16 vCPUs (Intel Xeon).", "Our DFT code, r²SCAN DFPT Γ-point phonons, permittivity and Born charges with their ground state (26 atoms, 32 k-points, further k-points of its own for the field's response): 63 s on 16 vCPUs (Intel Xeon).", "pydefect, finite-size charge corrections, 34 runs: 2 to 3 s each on 4 vCPUs (AMD EPYC), summing to 72 s.", "Its runs, timed or not, include those on the perfect crystal, and any on an element, but not those behind its hull of competing phases."]}}